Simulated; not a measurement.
{"formula": "MgV2O6", "space_group": "C2/c", "property": "refractive index and optical absorption", "method": {"name": "r²SCAN by independent particles, moved to HSE06's gap, without excitons, local fields, phonons or spin–orbit coupling", "program": "dft", "known_error": "In our tests on 54 crystals with direct gaps over 1.2 eV, it missed the refractive index measured below the gap by 3% on average, while Abbe numbers were about a quarter too high, and absorption near the edge was often only half the measured."}, "notes": ["The onsets share the error of HSE06's gap. In our tests on 35 oxides of early transition metals to which it gave over 4 eV, HSE06's gap was always wider than the measured one, mostly an edge of absorption, by 1.0 eV on average.", "Coordinates of k are in the reciprocal axes of the conventional cell.", "The remaining notes are on the crystal's structure and ground state.", "In our tests on thirteen oxides of pentavalent V, the gap in r²SCAN was from 13% narrower than the measured one to 30% wider, and more often wider."], "structure": {"cell": {"a": 10.004, "b": 8.972, "c": 5.789, "beta": 110.86}, "sites": [["Mg", "4e", 0, 0.0859, 0.25], ["V", "8f", 0.2037, 0.4102, 0.2461], ["O", "8f", 0.117, 0.0781, 0.6381], ["O", "8f", 0.1387, 0.4915, 0.9492], ["O", "8f", 0.1484, 0.2371, 0.2272]], "relaxed_in": "r²SCAN", "starting_structure": "a guess, made by putting other elements into another crystal's structure, and relaxing or resizing it with learned potentials"}, "values": {"refractive_index_at_long_wavelengths": 2.0, "electronic_permittivity": 3.99, "refractive_index_at_589_nm": 2.06, "refractive_index_at_589_nm_by_polarisation": {"along c": 2.02, "perpendicular to the bc plane": 2.05, "along b": 2.12}, "birefringence_at_long_wavelengths": 0.097, "birefringence_at_589_nm": 0.098, "abbe_number": 21, "onset_of_direct_absorption_at_1_per_μm_eV": 4.58, "onset_above_band_gap_eV": 0.13, "onset_of_direct_absorption_at_10_per_μm_eV": 4.72, "direct_absorption_at_589_nm_per_μm": 0, "efficiency_of_an_ideal_solar_cell_0.5_μm_thick_by_direct_absorption_percent": 0.0}, "ground_state": {"method": "r²SCAN", "program": "dft", "energy_above_hull_meV_per_atom": 0, "magnetic_order": "none"}, "notes_on_the_results": {"notes": ["Every transition is moved up by 1.20 eV, which makes the least direct gap 4.49 eV, as in HSE06. The band gap in HSE06 is 4.44 eV, and without phonons nothing is absorbed between the two.", "The transition across r²SCAN's least direct gap, at a point near k = (0.19, 0.02, −0.4), is weak: its Kane energy 2|p|²/m is 0.01 eV, as a mean over polarisations. The first transition at that point whose mean Kane energy is 1 eV or more lies 1.21 eV higher.", "Some polarisation reaches 1 per μm at 4.54 eV, and at 4.66 eV all of them do, a spread of 0.11 eV. The first polarisation lies at 33° from c and the last at 52° from c, 85° apart.", "Up to 11 eV, the mean ε₂, smoothed, has 5 peaks, of which the lowest in energy and the most prominent are 5.1 at 5.1 eV, 5.7 at 5.7 eV, 4.6 at 6.7 eV and 5.4 at 8.9 eV."]}, "run_times": {"this_property": ["HSE06 single point with band energies (18 atoms, 30 k-points, bands at 7 k-points): 22 s on 16 vCPUs (AMD EPYC).", "r²SCAN single point with independent-particle optics, 2 runs (18 atoms, 75 k-points): 20 s (1 k-point for the optics, 49 empty bands) and 6.7 min (73 empty bands) on 4 vCPUs.", "Together these used 34 vCPU-minutes."]}}